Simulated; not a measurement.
{"formula": "CsLiMnTe2", "space_group": "I-4m2", "property": "orbital make-up of the electronic states", "method": {"name": "r²SCAN+rVV10, with Löwdin's projections of the states", "program": "our DFT code", "known_error": "In our tests on 61 crystals, our DFT code and VASP agreed within 0.05 eV on a centre and 1 point on a share nine times in ten, but another choice of orbitals often changes a share by 10 to 60% of itself, and typically moves a centre by 0.1 eV, or by 0.3 for an early metal's d and 0.7 for a metal's p."}, "notes": ["Our DFT code projects the states on free atoms' orbitals, made orthogonal by Löwdin's method, and our own script averages over energy, so counts and shares are approximate.", "A shell's centre is the mean energy of the middle 80% of its filled states, over all its element's atoms, and its marks are the means around their 10% and 90% points. Its count includes its share of the bonds, so a formally empty shell has one too.", "Energies are from the valence-band top, and states are counted down to −12 eV, or −17 for Cs 5p, Te 5s and Te 5p. A shell may have gaps between its marks, so its centre is a mean and needn't be a level. Weight in a distant band can pull a mark far out, and the centre too.", "The shares of the highest filled and the lowest empty state are means over any states that are degenerate with them. Those within 0.3 eV can differ, since a flatter band nearby can outweigh that state.", "The rest of the states lies in shells that aren't named, such as most elements' outer s, or in no orbital, as between the atoms. Most metals' empty p shells aren't projected on, so their neighbours' counts and shares take in part of that weight.", "The empty d shell of Cs isn't projected on, so the other atoms' shares take in part of that weight.", "These states are calculated without spin–orbit coupling, which would split Cs 5p and Te 5p.", "The remaining notes are on the crystal's structure and ground state.", "Without a U, the gap in r²SCAN+rVV10 of a compound with moments on an open d shell can be several times too narrow.", "r²SCAN+rVV10 can choose the wrong magnetic order, or give one to a crystal that really has none."], "values": {"filled_shells": {"Cs 5p": {"electrons_per_atom": 6.0, "centre_eV": -8.47, "lower_mark_eV": -8.6, "upper_mark_eV": -8.3}, "Mn 3d": {"electrons_per_atom": 5.4, "centre_eV": -2.78, "lower_mark_eV": -3.3, "upper_mark_eV": -0.9}, "Te 5s": {"electrons_per_atom": 1.8, "centre_eV": -10.32, "lower_mark_eV": -10.6, "upper_mark_eV": -8.7}, "Te 5p": {"electrons_per_atom": 5.1, "centre_eV": -1.71, "lower_mark_eV": -3.3, "upper_mark_eV": -0.5}}, "shares_within_0.3_eV_of_the_valence_band_top_percent": {"Te 5p": 81, "Mn 3d": 16, "the rest": 3}, "shares_within_0.3_eV_of_the_conduction_band_bottom_percent": {"Mn 3d": 65, "Te 5p": 4, "Te 5s": 1, "the rest": 30}, "shares_of_the_highest_filled_state_percent": {"Te 5p": 85, "Mn 3d": 12, "the rest": 3}, "shares_of_the_lowest_empty_state_percent": {"Mn 3d": 60, "Te 5p": 3, "Te 5s": 1, "the rest": 37}}, "structure": {"cell": {"a": 4.539, "c": 15.416}, "sites": [["Cs", "2a", 0, 0, 0], ["Li", "2c", 0, 0.5, 0.25], ["Mn", "2d", 0, 0.5, 0.75], ["Te", "4e", 0, 0, 0.3514]], "relaxed_in": "r²SCAN+rVV10", "starting_structure": "a calculated one, made by putting other elements into a structure from the Materials Project or the Crystallography Open Database and relaxing it with the learned potential PET-OMat"}, "ground_state": {"method": "r²SCAN+rVV10", "program": "our DFT code", "energy_above_hull_meV_per_atom": 0, "magnetic_order": "antiferromagnetic"}, "notes_on_the_results": {"notes": ["The highest energy at which Cs 5p holds most of the states is −8.29 eV, and the next band begins 4.55 eV above that."]}, "run_times": {"this_property": ["Our DFT code, r²SCAN+rVV10 single point with density of states (10 atoms, 100 k-points, 900-point k-mesh for the density of states, spin-polarised): 54 s on 16 vCPUs (Intel Xeon)."]}}